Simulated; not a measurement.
{"formula": "Cu3CoS4", "space_group": "I-42m", "property": "magnetic moments under pressure", "method": {"name": "r²SCAN, from cells of slightly less and more volume with the shape and atoms relaxed, at 0 K", "program": "dft", "known_error": "In our tests of r²SCAN on three strongly magnetic metals, the net moment's fall with pressure was within 12% of the measured one in two of them, but three times too small in YFe₂, and in 29 crystals whose d ln m/d ln V was 1 or more, another meta-GGA found no magnetic order in half, and typically differed by a factor of two in the rest."}, "notes": ["The remaining notes are on the crystal's structure and ground state.", "Without a U, r²SCAN can turn an insulating sulfide or selenide with moments into a metal, as r²SCAN did GaV₄S₈ in our tests, though most such metals had no gap in HSE06 either.", "r²SCAN can give a metal moments that are too large, or that the real one lacks, and can choose the wrong order."], "structure": {"cell": {"a": 5.16, "c": 10.301}, "sites": [["Cu", "2a", 0, 0, 0], ["Cu", "4d", 0, 0.5, 0.25], ["Co", "2b", 0, 0, 0.5], ["S", "8i", 0.2442, 0.2442, 0.3776]], "relaxed_in": "r²SCAN", "starting_structure": "a calculated one from the Alexandria database"}, "values": {"log_moment_slope_with_log_volume": 1.74, "hydrostatic_bulk_modulus_GPa": 87.4}, "ground_state": {"method": "r²SCAN", "program": "dft", "energy_above_hull_meV_per_atom": 37, "magnetic_order": "ferromagnetic"}, "notes_on_the_results": {"notes": ["With 2% less and more volume (steps of 0.02 in ln V), and the shape and atoms relaxed, in the same magnetic order, the pressure changes by +1.82 and −1.67 GPa, which is a bulk modulus of 87.4 GPa. Each 1% of volume changes a by 0.32% and c by 0.35%.", "The integral of the spin density's size, which is 0.32 μB per atom, changes by −3.62% when squeezed and by +3.34% when stretched, so d ln m/d ln V is 1.74. The net moment changes by −0.069 and +0.057 μB per formula unit."]}, "run_times": {"this_property": ["r²SCAN relaxation in a fixed cell, 5 runs (8 atoms, 800 k-points, spin-polarised): from 17 s to 40 s (both of those: 3 steps) on 16 vCPUs, summing to 2.3 min."]}}